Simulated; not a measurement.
{"formula": "Bi4Cu4S9", "space_group": "Pnma", "property": "point defect", "of": {"defect": "interstitial H"}, "method": {"name": "HSE06 supercell at one k-point, with the atoms held where r²SCAN left them after a search in PBEsol, and corrected for its size", "program": "VASP 6.6.1, with our DFT code for the band gap and the permittivities, and pydefect 0.10.1 for the correction", "known_error": "Hydrogen's levels were 0.09 eV from measured ones on average in eight semiconductors."}, "notes": ["Charges from +1 to −1 were calculated, in a supercell of 204 atoms whose images lie 11.6 Å apart. There, at one mean-value k-point, away from Γ, VASP relaxed 13 defect structures with PBEsol, and then, with r²SCAN, the best at each charge that the defect held. A relaxation stops, often at its first step in the second functional, once it is predicted to gain under 4 meV more in the first or 8 meV in the second, and that gain is counted. One that runs out of steps may have up to 50 meV left. The size correction (after Kumagai and Oba) uses a static permittivity of 22 to 103 by axis.", "Only its likeliest places were calculated, so a lower one may have been missed. Only the nearest neighbours are listed, so longer bonds may be left out.", "The remaining notes are on the crystal's structure and ground state.", "The ground state's band edges weren't searched for again with spin–orbit coupling, so its gap with that may be too wide. The ground state's two gaps alone don't show whether spin–orbit coupling has inverted the bands.", "r²SCAN puts Cu's and Ag's filled d levels too high, so such a compound's gap is typically 0.6 to 1.1 eV too narrow, and can close.", "With spin–orbit coupling a gap in r²SCAN is usually too narrow, unless the bands are inverted, so it needn't be nearer the real one than the gap without."], "caution": "The crystal's structure or ground state is in some doubt; see the notes after the results.", "structure": {"cell": {"a": 31.896, "b": 3.924, "c": 11.616}, "sites": [["Bi", "4c", 0.0275, 0.25, 0.1302], ["Bi", "4c", 0.2205, 0.25, 0.8524], ["Bi", "4c", 0.3918, 0.25, 0.2644], ["Bi", "4c", 0.4097, 0.25, 0.896], ["Cu", "4c", 0.0153, 0.25, 0.5816], ["Cu", "4c", 0.1362, 0.25, 0.1122], ["Cu", "4c", 0.1947, 0.25, 0.5657], ["Cu", "4c", 0.3053, 0.25, 0.6575], ["S", "4c", 0.0203, 0.25, 0.3691], ["S", "4c", 0.0303, 0.25, 0.8842], ["S", "4c", 0.0857, 0.25, 0.6089], ["S", "4c", 0.1435, 0.25, 0.9195], ["S", "4c", 0.154, 0.25, 0.4027], ["S", "4c", 0.1899, 0.25, 0.2473], ["S", "4c", 0.2628, 0.25, 0.5068], ["S", "4c", 0.3165, 0.25, 0.1733], ["S", "4c", 0.4023, 0.25, 0.6683]], "relaxed_in": "r²SCAN", "starting_structure": "a measured one from the Crystallography Open Database"}, "values": {"host_band_gap_eV": 1.55, "stable_charges": [1, -1], "transition_levels": [{"charges": "+1/-1", "above_valence_band_eV": 1.28, "below_conduction_band_eV": 0.27}]}, "ground_state": {"method": "r²SCAN", "program": "our DFT code", "energy_above_hull_meV_per_atom": 17, "magnetic_order": "none"}, "notes_on_the_results": {"notes": ["VASP then ran HSE06 on three of the defect's structures and on the perfect cell, with the atoms held. Those are the states that were stable in r²SCAN or might become so, and the hybrid hasn't tested any other charge. The valence-band top is the perfect cell's highest level, moved by r²SCAN's step from its k-point to the true top, and the gap of 1.5 eV is HSE06's by our DFT code. These values leave out spin–orbit coupling, which narrows the ground state's gap by 0.48 eV.", "As the Fermi level rises through the gap, the defect's charge goes from +1 to −1. (+1/−1) lies 1.28 eV above the valence-band top and 0.27 eV below the conduction-band bottom. It takes more than one electron at once (negative U), and there the charge 0 lies 0.26 eV higher by a hydrogen-like estimate.", "Counting from the valence-band top, the study from r²SCAN's energies, in the same gap, has (+1/−1) at 1.32 eV.", "At a charge of +1, it has 1 S at 1.38 Å, and one Cu atom has moved 0.7 Å away from it. At a charge of −1, it has 2 Bi at 2.08 Å.", "The remaining notes are on the crystal's structure and ground state.", "Learned potentials relaxed some other structures of this formula and put them higher, and DFT didn't calculate them, so one may still be lower."]}, "run_times": {"this_property": ["Our DFT code, r²SCAN single point (68 atoms, 10 k-points): 23 s on 16 vCPUs (AMD EPYC).", "Our DFT code, HSE06 single point with band energies (68 atoms, 6 k-points, bands at 3 k-points): 16 min on 32 vCPUs (Intel Xeon).", "Our DFT code, r²SCAN single point with band energies (68 atoms, 16 k-points, bands at 4 k-points): 26 s on 16 vCPUs (AMD EPYC).", "Our DFT code, r²SCAN DFPT Γ-point phonons, permittivity and Born charges with their ground state (68 atoms, 20 k-points, 88-point k-mesh for the density and further k-points of its own for the field's response): 23 min on 32 vCPUs (AMD EPYC).", "pydefect, finite-size charge corrections, 19 runs: 3 to 8 s each on 4 vCPUs, summing to 90 s.", "Its runs, timed or not, include those on the perfect crystal, and the semilocal search for the defect's structures."]}}